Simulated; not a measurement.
{"formula": "Ba2BiFeO6", "space_group": "Fm-3m", "property": "electric field gradients and quadrupole couplings", "method": {"name": "r²SCAN+U (U = 2.5 eV on Fe)", "program": "dft", "known_error": "In our tests on 74 crystals, none a known magnet or with a U, 83 quadrupole couplings lay typically 10% from the measured ones, but small ones can be far off, and in four salts with nearly degenerate d orbitals Fe's Mössbauer splittings were mostly 1.6 to 3 times too large."}, "notes": ["The gradients are for atoms at rest. Vzz is the tensor's principal value of largest size. A coupling is the size of eQVzz/h, for the isotope's tabulated quadrupole moment Q (Stone, IAEA, INDC(NDS)-0833, 2021).", "Spin–orbit coupling is left out, which can move the gradients at and beside Bi. In our tests it moved some heavy elements' by next to nothing, and Bi's in Bi₂Se₃ by over half.", "The remaining notes are on the crystal's structure and ground state.", "In our tests on oxides, the gap in r²SCAN with a U missed measured ones by 0.5 eV on average, and was about as often too wide as too narrow.", "r²SCAN+U can choose the wrong magnetic order, or give one to a crystal that really has none."], "caution": "The crystal's structure or ground state is in some doubt; see the notes after the results.", "values": {"sites": {"Ba": {"Vzz_1e21_V_per_m2": -0.21, "asymmetry": 0.0, "isotope": "137Ba", "quadrupole_coupling_size_MHz": 1.2, "highest_NQR_line_MHz": 0.598}, "Bi": {"Vzz_1e21_V_per_m2": null}, "Fe": {"Vzz_1e21_V_per_m2": 0.068, "asymmetry": 0.0}, "O": {"Vzz_1e21_V_per_m2": 12.4, "asymmetry": 0.0, "Vzz_axis": "along ⟨100⟩ (along its bonds to Bi and Fe)", "isotope": "17O", "quadrupole_coupling_size_MHz": 7.7, "highest_NQR_line_MHz": 2.31}}}, "structure": {"cell": {"a": 8.266}, "sites": [["Ba", "8c", 0.25, 0.25, 0.25], ["Bi", "4a", 0, 0, 0], ["Fe", "4b", 0.5, 0.5, 0.5], ["O", "24e", 0.2554, 0, 0]], "relaxed_in": "r²SCAN+U (U = 2.5 eV on Fe)", "starting_structure": "a calculated one from the Alexandria database"}, "ground_state": {"method": "r²SCAN+U", "program": "dft", "energy_above_hull_meV_per_atom": 0, "magnetic_order": "antiferromagnetic"}, "notes_on_the_results": {"notes": ["In 10²¹ V/m², Vzz comes out as +0.53 (asymmetry 0.00) at Bi. That isn't given as a value, since this run lacks the harder PAW data that we use for that element.", "Among the atoms of O, Vzz lies along 3 different directions.", "By Löwdin's projections, O's p orbital along the axis of Vzz holds 1.49 electrons, and the two across it 1.78 each on average. These counts move charge from anions to cations, so they compare only between sites with like neighbours, and to about 0.03 electron. In our tests such counts followed large changes of a gradient, but not always those of about 10%.", "The gradients are those of the magnetic state, whose order, uneven filling of the orbitals or slight distortion can give a site a gradient or an asymmetry that the structure's symmetry forbids. Where it makes a site's atoms differ, the largest is given. Vzz runs from +11.7 to +12.4 at O. An NQR line leaves out the hyperfine field of that order, which would split it.", "The remaining notes are on the crystal's structure and ground state.", "In its magnetic order, a distortion strains the crystal by up to 0.2%, which is averaged out in the structure that is given.", "The electrons with a U may settle in several states, and this is the lowest that a search found in this cell."]}, "run_times": {"this_property": ["r²SCAN+U single point with electric field gradients (20 atoms, 150 k-points, spin-polarised): 17 s on 16 vCPUs (AMD EPYC).", "r²SCAN+U single point (20 atoms, 150 k-points, spin-polarised): 21 s on 16 vCPUs (AMD EPYC).", "Together these used 10 vCPU-minutes."]}}